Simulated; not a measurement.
{"formula": "NaOsO3", "space_group": "Pnma", "property": "cell", "units": {"volume": "Å³ per atom", "a": "Å", "b": "Å", "c": "Å"}, "notes": ["A calculated cell leaves out zero-point and thermal expansion, unless its method names them.", "The starting structure is a calculated one from the Materials Project, with 20 atoms in the primitive cell.", "Each ground state has the lowest of a few collinear magnetic orders, which needn't be the real crystal's.", "A method without structure_from relaxed the crystal itself. Its time sums all of its runs on this crystal, with any search of magnetic orders. A method with structure_from starts from that ground state, whose runs its time leaves out, and so does one with relaxed_again_from, which then relaxes the crystal by its own method. Runs on elements and free atoms, which many crystals share, are mostly left out too. Machines differ, so like runs' times can differ severalfold. K-points are counted before symmetry."], "notes_on_several_methods": [{"methods": ["AM05", "BLYP", "PBEsol", "optB86b-vdW", "optB88-vdW", "rev-vdW-DF2", "vdW-DF-cx", "vdW-DF3-opt2"], "note": "The ground state's runs didn't search the filling of the open d or f shell, so a state of lower energy, perhaps with a gap, may have been missed."}], "calculated": {"the local density approximation": [{"method": "LDA", "program": "our DFT code", "values": {"volume": 10.37, "a": 5.316, "b": 7.446, "c": 5.238}, "magnetic_order": "none", "vCPU_hours": 0.43, "longest_run": "Our DFT code, LDA relaxation (20 atoms, 200 k-points, 6 steps): 19 s on 16 vCPUs (Intel Xeon)"}], "GGAs": [{"method": "AM05", "program": "VASP 6.6.1", "values": {"volume": 10.82, "a": 5.374, "b": 7.56, "c": 5.326}, "magnetic_order": "antiferromagnetic"}, {"method": "BLYP", "program": "our DFT code", "values": {"volume": 11.41, "a": 5.474, "b": 7.698, "c": 5.417}, "magnetic_order": "antiferromagnetic", "vCPU_hours": 1.9, "longest_run": "Our DFT code, BLYP single point with band energies (20 atoms, 200 k-points, bands at 182 k-points, spin-polarised): 38 s on 16 vCPUs (Intel Xeon)"}, {"method": "PBE", "program": "our DFT code", "values": {"volume": 11.11, "a": 5.42, "b": 7.629, "c": 5.373}, "magnetic_order": "antiferromagnetic", "vCPU_hours": 1.7, "longest_run": "Our DFT code, PBE relaxation (20 atoms, 200 k-points, spin-polarised, 6 steps): 27 s on 16 vCPUs (Intel Xeon)"}, {"method": "PBEsol", "program": "our DFT code", "values": {"volume": 10.75, "a": 5.364, "b": 7.544, "c": 5.312}, "magnetic_order": "antiferromagnetic", "vCPU_hours": 1.7, "longest_run": "Our DFT code, PBEsol single point with band energies (20 atoms, 420 k-points, bands at 314 k-points, spin-polarised): 29 s on 16 vCPUs (AMD EPYC)"}, {"method": "revPBE", "program": "our DFT code", "values": {"volume": 11.37, "a": 5.456, "b": 7.688, "c": 5.42}, "magnetic_order": "antiferromagnetic", "vCPU_hours": 3.5, "longest_run": "Our DFT code, revPBE relaxation (20 atoms, 392 k-points, spin-polarised, 6 steps): 72 s on 16 vCPUs (Intel Xeon)"}, {"method": "RPBE", "program": "our DFT code", "values": {"volume": 11.43, "a": 5.466, "b": 7.704, "c": 5.43}, "magnetic_order": "antiferromagnetic", "vCPU_hours": 3.3, "longest_run": "Our DFT code, RPBE single point with band energies (20 atoms, 392 k-points, bands at 183 k-points, spin-polarised): 71 s on 16 vCPUs (Intel Xeon)"}], "GGAs with dispersion forces": [{"method": "BEEF-vdW", "program": "VASP 6.6.1", "values": {"volume": 11.21, "a": 5.442, "b": 7.655, "c": 5.383}, "magnetic_order": "antiferromagnetic"}, {"method": "optB86b-vdW", "program": "VASP 6.6.1", "values": {"volume": 10.87, "a": 5.389, "b": 7.574, "c": 5.326}, "magnetic_order": "antiferromagnetic"}, {"method": "optB88-vdW", "program": "VASP 6.6.1", "values": {"volume": 10.96, "a": 5.406, "b": 7.593, "c": 5.339}, "magnetic_order": "antiferromagnetic"}, {"method": "PBE+D3", "program": "our DFT code", "values": {"volume": 10.88, "a": 5.388, "b": 7.577, "c": 5.328}, "magnetic_order": "antiferromagnetic", "vCPU_hours": 1.9, "longest_run": "Our DFT code, PBE+D3 single point (40 atoms, 48 k-points, spin-polarised, light settings): 41 s on 16 vCPUs (Intel Xeon)"}, {"method": "rev-vdW-DF2", "program": "VASP 6.6.1", "values": {"volume": 10.88, "a": 5.392, "b": 7.577, "c": 5.327}, "magnetic_order": "antiferromagnetic"}, {"method": "revPBE+D3", "program": "our DFT code", "values": {"volume": 10.91, "a": 5.39, "b": 7.586, "c": 5.335}, "magnetic_order": "antiferromagnetic", "vCPU_hours": 2.1, "longest_run": "Our DFT code, revPBE+D3 relaxation (40 atoms, 100 k-points, spin-polarised, 5 steps): 60 s on 16 vCPUs (Intel Xeon)"}, {"method": "rVV10", "program": "VASP 6.6.1", "values": {"volume": 11.18, "a": 5.442, "b": 7.646, "c": 5.373}, "magnetic_order": "antiferromagnetic"}, {"method": "vdW-DF-cx", "program": "VASP 6.6.1", "values": {"volume": 10.86, "a": 5.38, "b": 7.571, "c": 5.332}, "magnetic_order": "antiferromagnetic"}, {"method": "vdW-DF2", "program": "VASP 6.6.1", "values": {"volume": 11.56, "a": 5.503, "b": 7.737, "c": 5.429}, "magnetic_order": "antiferromagnetic"}, {"method": "vdW-DF3-opt2", "program": "VASP 6.6.1", "values": {"volume": 10.82, "a": 5.385, "b": 7.563, "c": 5.316}, "magnetic_order": "antiferromagnetic"}], "meta-GGAs": [{"method": "LAK", "program": "VASP 6.6.1", "values": {"volume": 10.97, "a": 5.411, "b": 7.596, "c": 5.336}, "magnetic_order": "antiferromagnetic"}, {"method": "MS2", "program": "VASP 6.6.1", "values": {"volume": 10.76, "a": 5.367, "b": 7.548, "c": 5.31}, "magnetic_order": "antiferromagnetic"}, {"method": "revTPSS", "program": "VASP 6.6.1", "values": {"volume": 10.97, "a": 5.399, "b": 7.595, "c": 5.348}, "magnetic_order": "antiferromagnetic"}, {"method": "r²SCAN", "program": "our DFT code", "values": {"volume": 10.8, "a": 5.376, "b": 7.562, "c": 5.314}, "magnetic_order": "antiferromagnetic", "vCPU_hours": 3.3, "longest_run": "Our DFT code, r²SCAN relaxation (40 atoms, 54 k-points, spin-polarised, 6 steps): 56 s on 16 vCPUs (Intel Xeon)"}, {"method": "r²SCAN", "program": "VASP 6.6.1", "values": {"volume": 10.79, "a": 5.378, "b": 7.558, "c": 5.309}, "magnetic_order": "antiferromagnetic"}, {"method": "r²SCAN+D3", "program": "our DFT code", "values": {"volume": 10.7, "a": 5.362, "b": 7.539, "c": 5.294}, "magnetic_order": "antiferromagnetic", "vCPU_hours": 2.5, "longest_run": "Our DFT code, r²SCAN+D3 single point (20 atoms, 96 k-points, spin-polarised, light settings): 71 s on 16 vCPUs (AMD EPYC)"}, {"method": "r²SCAN+D4", "program": "our DFT code", "values": {"volume": 10.74, "a": 5.367, "b": 7.548, "c": 5.301}, "magnetic_order": "antiferromagnetic", "vCPU_hours": 3.1, "longest_run": "Our DFT code, r²SCAN+D4 single point (20 atoms, 96 k-points, spin-polarised, light settings): 2.4 min on 16 vCPUs (Intel Xeon)"}, {"method": "r²SCAN+rVV10", "program": "our DFT code", "values": {"volume": 10.69, "a": 5.361, "b": 7.538, "c": 5.292}, "magnetic_order": "antiferromagnetic", "vCPU_hours": 3.1, "longest_run": "Our DFT code, r²SCAN+rVV10 single point (20 atoms, 96 k-points, spin-polarised, light settings): 94 s on 16 vCPUs (AMD EPYC)"}, {"method": "SCAN", "program": "VASP 6.6.1", "values": {"volume": 10.66, "a": 5.354, "b": 7.53, "c": 5.289}, "magnetic_order": "antiferromagnetic"}, {"method": "r²SCAN, at 300 K with vibrations", "program": "Our DFT code; the learned potential PET-OMat", "structure_from": "r²SCAN", "calculation": "quasi-harmonic phonons", "magnetic_order_of_its_ground_state": "antiferromagnetic", "notes": ["Learned potentials only chose its wavevectors and screened its stability."], "values": {"volume": 10.95}, "details": {"volume": "and 10.80 without them"}, "vCPU_hours": 10, "longest_run": "Our DFT code, r²SCAN single point (40 atoms, 120 k-points, spin-polarised): 2.6 min on 16 vCPUs (Intel Xeon)"}], "hybrid functionals": [{"method": "B3LYP", "program": "our DFT code", "values": {"volume": 11.05, "a": 5.415, "b": 7.619, "c": 5.359}, "magnetic_order": "antiferromagnetic", "vCPU_hours": 14, "longest_run": "Our DFT code, B3LYP relaxation (20 atoms, 32 k-points, spin-polarised, 6 steps): 17 min on 16 vCPUs (Intel Xeon)"}, {"method": "HSE06", "program": "our DFT code", "values": {"volume": 10.8, "a": 5.367, "b": 7.561, "c": 5.322}, "magnetic_order": "antiferromagnetic", "vCPU_hours": 9.9, "longest_run": "Our DFT code, HSE06 relaxation (20 atoms, 32 k-points, spin-polarised, 5 steps): 7.8 min on 16 vCPUs (AMD EPYC)"}, {"method": "HSE06+D3", "program": "our DFT code", "values": {"volume": 10.55, "a": 5.332, "b": 7.503, "c": 5.273}, "magnetic_order": "antiferromagnetic", "vCPU_hours": 8.5, "longest_run": "Our DFT code, HSE06+D3 relaxation (20 atoms, 32 k-points, spin-polarised, 6 steps): 5.7 min on 16 vCPUs (AMD EPYC)"}, {"method": "HSEsol", "program": "our DFT code", "values": {"volume": 10.57, "a": 5.333, "b": 7.507, "c": 5.278}, "magnetic_order": "antiferromagnetic", "vCPU_hours": 13, "longest_run": "Our DFT code, HSEsol relaxation (20 atoms, 32 k-points, spin-polarised, 6 steps): 15 min on 16 vCPUs (AMD EPYC)"}, {"method": "PBE0", "program": "our DFT code", "values": {"volume": 10.8, "a": 5.367, "b": 7.562, "c": 5.322}, "magnetic_order": "antiferromagnetic", "vCPU_hours": 12, "longest_run": "Our DFT code, PBE0 relaxation (20 atoms, 32 k-points, spin-polarised, 5 steps): 5.3 min on 16 vCPUs (AMD EPYC)"}, {"method": "r²SCAN0", "program": "our DFT code", "values": {"volume": 10.62, "a": 5.343, "b": 7.52, "c": 5.287}, "magnetic_order": "antiferromagnetic", "vCPU_hours": 9.6, "longest_run": "Our DFT code, r²SCAN0 relaxation (20 atoms, 32 k-points, spin-polarised, 5 steps): 4.5 min on 16 vCPUs (AMD EPYC)"}, {"method": "r²SCANh", "program": "our DFT code", "values": {"volume": 10.73, "a": 5.363, "b": 7.546, "c": 5.304}, "magnetic_order": "antiferromagnetic", "vCPU_hours": 9.8, "longest_run": "Our DFT code, r²SCANh relaxation (20 atoms, 32 k-points, spin-polarised, 6 steps): 6.5 min on 16 vCPUs (AMD EPYC)"}]}, "without_a_value": [{"methods": ["OFR2 in VASP"], "why": "Our set-up doesn't run it."}, {"methods": ["AFQMC on the volume, on r²SCAN in our DFT code"], "why": "Our set-up doesn't run it: As it's set up here, AFQMC walks closed shells at one k-point, so it takes only an insulator without moments, and this crystal isn't one."}]}